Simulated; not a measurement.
{"formula": "FeSc4Cl5", "space_group": "P4_2/nnm", "property": "relaxed structure and formation energy", "method": {"name": "r²SCAN", "program": "dft", "known_error": "On oxides and halides in our tests, it missed measured formation enthalpies by 0.07 eV per atom and volumes by 1% on average. Its competing phases and elements may have used any of our builds. Put on one zero, their energies agreed within 0.13 meV per atom in nine of ten, but about one magnetic run in fifty ended in another state."}, "notes": ["A learned potential took the relaxation's first steps, and DFT finished it. No distortion of lower symmetry was looked for, except any that an order of spins or orbitals brings, so the crystal may be unstable against one.", "The hull is built from a list of measured and predicted phases of these elements, in the same method. Most of those were relaxed by a learned potential and then loosely by DFT, which in a few left the potential's cell as it was.", "In our tests the cohesive energies of 22 transition metals missed by 0.4 eV per atom on average, and a compound carries its elements' errors in proportion.", "A label such as Sc1 counts that element's sites, in the structure's order.", "Our list of phases has no other structure of this formula, so none was compared.", "r²SCAN can choose the wrong magnetic order, or give one to a crystal that really has none."], "caution": "Some of these results are doubtful; see the notes after them.", "values": {"formation_energy_eV_per_atom": -1.745, "energy_above_hull_meV_per_atom": 0, "cohesive_energy_eV_per_atom": 4.47, "band_gap_eV": 0.62, "gap_is_direct": true, "least_direct_gap_eV": 0.62, "density_g_per_cm3": 3.17, "volume_Å3_per_atom": 21.61, "magnetic_order": "antiferromagnetic", "kind_of_order_is_decided_in_this_method": false, "net_moment_μB_per_formula_unit": 0.0, "dimensions_of_bonding": 3, "is_polar": false, "nearest_neighbours_Å": {"Fe–Sc": 2.42, "Sc–Cl": 2.57}, "neighbours": {"Fe": "6 Sc at 2.42 to 2.58 Å and 3 Fe at 3.02 Å", "Sc1": "3 Fe (2 at 2.55 and 1 at 2.58 Å), 3 Cl (1 at 2.67 and 2 at 2.78 Å) and 6 Sc (2 at 3.33, 2 at 3.36 and 2 at 3.38 Å)", "Sc2 and Sc3": "1 Fe at 2.42 to 2.45 Å, 5 Cl at 2.57 to 2.92 Å and 5 Sc at 3.17 to 3.43 Å", "Cl1": "4 Sc (2 at 2.70 and 2 at 2.72 Å)", "Cl2": "3 Sc (2 at 2.57 and 1 at 2.86 Å)", "Cl3": "3 Sc (2 at 2.59 and 1 at 2.67 Å)", "Cl4": "4 Sc at 2.62 to 2.92 Å"}, "lowest_mixture_of_other_formulas": [{"formula": "Sc2Cl3", "space_group": "Pbam", "share_of_atoms": 0.7, "formation_energy_eV_per_atom": -2.037, "structure_is_from": "our own calculations"}, {"formula": "FeSc4Cl4", "space_group": "C2/c", "share_of_atoms": 0.18, "formation_energy_eV_per_atom": -1.537, "structure_is_by_analogy": true}, {"formula": "ScFe2", "space_group": "Fd-3m", "share_of_atoms": 0.12, "formation_energy_eV_per_atom": -0.164, "structure_is_from": "the Materials Project"}], "energy_above_that_mixture_meV_per_atom": -23}, "structure": {"origin_choice": 2, "cell": {"a": 10.599, "c": 15.393}, "sites": [["Fe", "8m", 0.1491, 0.8509, 0.1809], ["Sc", "8m", 0.1154, 0.8846, 0.3452], ["Sc", "8m", 0.1366, 0.8634, 0.0222], ["Sc", "16n", 0.0783, 0.1332, 0.8272], ["Cl", "8k", 0.1168, 0.1168, 0], ["Cl", "8m", 0.1073, 0.8927, 0.8388], ["Cl", "8m", 0.126, 0.874, 0.5182], ["Cl", "16n", 0.1284, 0.1462, 0.3365]], "relaxed_in": "r²SCAN", "before_relaxation": {"source": "a calculated one from the Materials Project", "space_group": "P4_2/nnm", "origin_choice": 2, "cell": {"a": 10.731, "c": 15.515}, "sites": [["Fe", "8m", 0.1497, 0.8503, 0.1813], ["Sc", "8m", 0.1164, 0.8836, 0.3451], ["Sc", "8m", 0.1369, 0.8631, 0.0227], ["Sc", "16n", 0.0765, 0.1337, 0.8269], ["Cl", "8k", 0.1152, 0.1152, 0], ["Cl", "8m", 0.1049, 0.8951, 0.8389], ["Cl", "8m", 0.1279, 0.8721, 0.5183], ["Cl", "16n", 0.1303, 0.1452, 0.3356]]}}, "notes_on_the_results": {"notes": ["The lowest orders that were compared lie within 1 meV per magnetic atom of each other, so in this method the crystal would order only below about 10 K, if at all, unless other pairs of spins couple more strongly.", "Through its 3 Cl, Sc1 shares corners with 8 Sc (Sc–Cl–Sc 77 to 178°). Through its 5 Cl, Sc2 shares edges with 4 Sc, and corners with 4 Sc (Sc–Cl–Sc 74 to 79°). Through its 5 Cl, Sc3 shares edges with 4 Sc, and corners with 6 Sc (Sc–Cl–Sc 74 to 178°). That count leaves out Fe.", "The formation energy is relative to ferromagnetic bcc Fe, hcp Sc (ferromagnetic in r²SCAN, unlike the real metal; the moments lower that metal by about 40 meV per Sc atom) and Cl₂ molecules.", "The relaxed crystal is itself among the listed phases, one from the Materials Project, and the Materials Project or the COD lists a sample in its space group.", "The magnetic order is undecided, since the lowest states are too close to rank with confidence.", "The band gap is direct, at Z. The valence bands are as high at Γ, to within 0.01 eV.", "Without a U, the gap in r²SCAN of a compound with moments on an open d shell can be several times too narrow."]}, "run_times": {"relaxation_and_ground_state": ["The learned potential PET-OMat, first guess at the structure, which DFT may not use (80 atoms): 14 s on 4 vCPUs (Intel Xeon).", "r²SCAN single point, 14 runs (80 atoms): from 9 s (8 k-points, light settings) to 8.7 min (36 k-points, spin-polarised) on 16 vCPUs, summing to 30 min.", "r²SCAN relaxation, 6 runs (80 atoms): from 58 s (18 k-points, 5 steps) to 5.6 min (18 k-points, spin-polarised, 9 steps) on 16 vCPUs (Intel Xeon), summing to 20 min.", "r²SCAN single point with band energies, 2 runs (80 atoms, 36 k-points, spin-polarised): 4.1 min (bands at 6 k-points) and 8.6 min (bands at 15 k-points) on 16 vCPUs (Intel Xeon).", "Together these used 17 vCPU-hours."]}}